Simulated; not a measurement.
{"formula": "Sc5Mg2Ni2Pd", "space_group": "P4/mbm", "property": "optical response and colour of a metal", "method": {"name": "r²SCAN", "program": "dft", "known_error": "In our tests on 21 metals, its reflectance near 633 nm missed the measured one by 4 percentage points in the median, but by 19 to 28 in copper, TiN and AuAl₂, and in an earlier test by 38 in VN."}, "notes": ["The spectrum is that of independent particles, without local fields or spin–orbit coupling. The free electrons' damping isn't calculated, but taken as 0.1 eV. The transitions between bands are smeared by 0.1 eV, and their lifetimes, which would smooth peaks and dips, are left out.", "A reflectance is a flat surface's at normal incidence, and the colour is that of its mirror reflection in daylight. They and ε are means over polarisations. The film is free-standing and has that mean ε, and the sunlight is AM1.5G. The sphere is far smaller than the wavelength, and a value for a range is a mean over photon energy.", "The lowest plasmon is taken as the first energy at which ε₁ rises through zero with an ε₂ under 2, or under 5 if that zero is sharp. The strongest peak of energy loss can lie far higher. Over 8 eV ε₁ often grazes zero, so the plasmon can be many eV wide, and another zero could have counted. Its energy hasn't been tested against measurement."], "values": {"unscreened_plasma_energy_of_free_electrons_eV": 2.7, "least_unscreened_plasma_energy_over_polarisations_eV": 2.16, "polarisation_of_plasmon_and_onset": "along c", "lowest_plasmon_eV": 12.14, "interband_onset_eV": null, "reflectance_percent": {"450 nm": 52, "550 nm": 50, "633 nm": 57, "650 nm": 59}, "permittivity_at_633_nm": {"ε1": -5.4, "ε2": 14}, "interband_ε2": {"0.5 eV": 88, "0.75 eV": 64, "1 eV": 37, "1.25 eV": 24, "1.5 eV": 21, "2 eV": 13, "3 eV": 9.7, "5 eV": 7.2}, "plasmonic_quality_−ε1/ε2_at_633_nm": 0.39, "colour_CIELAB": {"L*": 77, "a*": 3, "b*": 0, "C*": 3}, "sunlight_absorbed_by_an_opaque_piece_percent": 40, "daylight_through_a_10_nm_film_percent": 32, "width_of_hyperbolic_range_eV": 0.0, "absorption_of_a_small_sphere_in_water_um2_per_um3": {"400 to 700 nm": 22, "700 to 1350 nm": 5.8}, "mean_interband_ε2_from_800_to_2500_nm": 44}, "structure": {"cell": {"a": 10.929, "c": 3.292}, "sites": [["Sc", "2c", 0, 0.5, 0.5], ["Sc", "8j", 0.0695, 0.2016, 0.5], ["Mg", "4g", 0.1747, 0.6747, 0], ["Ni", "4g", 0.3686, 0.8686, 0], ["Pd", "2a", 0, 0, 0]], "relaxed_in": "r²SCAN", "starting_structure": "a calculated one from the Alexandria database"}, "ground_state": {"method": "r²SCAN", "program": "dft", "energy_above_hull_meV_per_atom": 4, "magnetic_order": "none"}, "notes_on_the_results": {"notes": ["The free electrons' plasma energy is 2.70 eV (2.2 across c and 3.5 along c). The plasmon is given for light polarised along c, where the crystal conducts best. That polarisation's ε₁ first rises through zero at 2.14 eV, but with an ε₂ of 11 that is too damped to count as a plasmon. The lowest zero that is sharp, or has little loss, is the plasmon at 12.14 eV.", "Up to 8 eV, the mean ε₂ of the transitions between bands has a local peak of 8.3 at 5.8 eV. For light polarised along c, the ε₂ of the transitions between bands is already over 1 at 0.3 eV, the lowest energy that is looked at, so no onset is given. A clear window, in which it stays under 1 just above the plasmon, is looked for only where the plasmon lies under 5 eV.", "At 633 nm, depending on the polarisation, it reflects 58% across c and 53% along c, a contrast of 5 points.", "The absorption of a small sphere of it in water has no strong, clear peak between 0.5 and 5 eV, but rises to 59 μm² per μm³ by 5 eV. The sphere's plasmon needs ε₁ near −3.5 and a small ε₂.", "From 2.55 eV to 3.05 eV, ε₁ is negative for one polarisation and positive for another, and that is the widest of several such stretches. But to count as hyperbolic it has to be larger in size than ε₂ in both, and no such range is 0.05 eV wide. Within that stretch it comes nearest at 2.92 eV, where ε is −3.9 + 8.1i across c and 1.1 + 13i along c."]}, "run_times": {"this_property": ["r²SCAN single point with independent-particle optics (20 atoms, 144 k-points, 72-point k-mesh for the optics, 326 bands, k·p interpolation between the k-points): 4.2 min on 4 vCPUs (Intel Xeon)."]}}